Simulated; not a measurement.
{"formula": "C10H8N8", "space_group": "P-1", "property": "electric field gradients and quadrupole couplings", "method": {"name": "r²SCAN+rVV10", "program": "dft", "known_error": "In our tests on 74 crystals, 83 quadrupole couplings of various elements lay typically 10% from the measured ones, and within 25% four times in five, though small ones can be far off."}, "notes": ["The gradients are for atoms at rest. Vzz is the tensor's principal value of largest size. A coupling is the size of eQVzz/h, for the isotope's tabulated quadrupole moment Q (Stone, IAEA, INDC(NDS)-0833, 2021). A site's number counts its element's sites in the structure's order.", "Our tests had no ²H, and no ¹⁴N in a molecule. Where water or a CH₃, NH₃ or NH₄ group turns, a measured coupling is an average, and can be far smaller.", "The remaining notes are on the crystal's structure and ground state.", "In a crystal of molecules, the gap in r²SCAN+rVV10 was typically 35 to 45% narrower than by G₀W₀ in our tests."], "caution": "Some of these results are doubtful; see the notes after them.", "values": {"sites": {"C1": {"Vzz_1e21_V_per_m2": 2.18, "asymmetry": 0.65}, "C2": {"Vzz_1e21_V_per_m2": 3.07, "asymmetry": 0.65}, "C3": {"Vzz_1e21_V_per_m2": 3.1, "asymmetry": 0.63}, "C4": {"Vzz_1e21_V_per_m2": 1.84, "asymmetry": 0.97}, "C5": {"Vzz_1e21_V_per_m2": 3.14, "asymmetry": 0.69}, "C6": {"Vzz_1e21_V_per_m2": 2.12, "asymmetry": 0.64}, "C7": {"Vzz_1e21_V_per_m2": -1.84, "asymmetry": 0.88}, "C8": {"Vzz_1e21_V_per_m2": 3.34, "asymmetry": 0.67}, "C9": {"Vzz_1e21_V_per_m2": 3.33, "asymmetry": 0.63}, "C10": {"Vzz_1e21_V_per_m2": 3.06, "asymmetry": 0.52}, "H1": {"Vzz_1e21_V_per_m2": 2.76, "asymmetry": 0.07, "isotope": "2H", "quadrupole_coupling_size_MHz": 0.191, "highest_NQR_line_MHz": 0.147}, "H2": {"Vzz_1e21_V_per_m2": 3.37, "asymmetry": 0.17, "isotope": "2H", "quadrupole_coupling_size_MHz": 0.233, "highest_NQR_line_MHz": 0.185}, "H3": {"Vzz_1e21_V_per_m2": 3.11, "asymmetry": 0.18, "isotope": "2H", "quadrupole_coupling_size_MHz": 0.215, "highest_NQR_line_MHz": 0.171}, "H4": {"Vzz_1e21_V_per_m2": 2.77, "asymmetry": 0.07, "isotope": "2H", "quadrupole_coupling_size_MHz": 0.191, "highest_NQR_line_MHz": 0.147}, "H5": {"Vzz_1e21_V_per_m2": 2.7, "asymmetry": 0.07, "isotope": "2H", "quadrupole_coupling_size_MHz": 0.186, "highest_NQR_line_MHz": 0.143}, "H6": {"Vzz_1e21_V_per_m2": 2.61, "asymmetry": 0.08, "isotope": "2H", "quadrupole_coupling_size_MHz": 0.18, "highest_NQR_line_MHz": 0.139}, "H7": {"Vzz_1e21_V_per_m2": 2.75, "asymmetry": 0.08, "isotope": "2H", "quadrupole_coupling_size_MHz": 0.19, "highest_NQR_line_MHz": 0.146}, "H8": {"Vzz_1e21_V_per_m2": 2.79, "asymmetry": 0.05, "isotope": "2H", "quadrupole_coupling_size_MHz": 0.193, "highest_NQR_line_MHz": 0.147}, "N1": {"Vzz_1e21_V_per_m2": -10.7, "asymmetry": 0.5, "Vzz_axis": "at 59° to its shortest bond (to C)", "isotope": "14N", "quadrupole_coupling_size_MHz": 5.31, "highest_NQR_line_MHz": 4.65}, "N2": {"Vzz_1e21_V_per_m2": -5.72, "asymmetry": 0.73, "Vzz_axis": "along b", "isotope": "14N", "quadrupole_coupling_size_MHz": 2.83, "highest_NQR_line_MHz": 2.63}, "N3": {"Vzz_1e21_V_per_m2": -10.1, "asymmetry": 0.38, "Vzz_axis": "at 56° to its shortest bond (to C)", "isotope": "14N", "quadrupole_coupling_size_MHz": 5.01, "highest_NQR_line_MHz": 4.23}, "N4": {"Vzz_1e21_V_per_m2": 11.7, "asymmetry": 0.9, "Vzz_axis": "towards a neighbouring N", "isotope": "14N", "quadrupole_coupling_size_MHz": 5.78, "highest_NQR_line_MHz": 5.63}, "N5": {"Vzz_1e21_V_per_m2": -9.9, "asymmetry": 0.34, "Vzz_axis": "at 57° to its shortest bond (to C)", "isotope": "14N", "quadrupole_coupling_size_MHz": 4.89, "highest_NQR_line_MHz": 4.09}, "N6": {"Vzz_1e21_V_per_m2": -8.74, "asymmetry": 0.43, "Vzz_axis": "at 44° to its shortest bond (to C)", "isotope": "14N", "quadrupole_coupling_size_MHz": 4.32, "highest_NQR_line_MHz": 3.7}, "N7": {"Vzz_1e21_V_per_m2": -8.83, "asymmetry": 0.42, "Vzz_axis": "at 44° to its shortest bond (to C)", "isotope": "14N", "quadrupole_coupling_size_MHz": 4.36, "highest_NQR_line_MHz": 3.73}, "N8": {"Vzz_1e21_V_per_m2": -10.3, "asymmetry": 0.48, "Vzz_axis": "at 59° to its shortest bond (to C)", "isotope": "14N", "quadrupole_coupling_size_MHz": 5.11, "highest_NQR_line_MHz": 4.45}}}, "structure": {"cell": {"a": 6.16, "b": 6.502, "c": 12.774, "alpha": 83.64, "beta": 80.08, "gamma": 72.21}, "sites": [["C", "2i", 0.0112, 0.2429, 0.4998], ["C", "2i", 0.0689, 0.2304, 0.9648], ["C", "2i", 0.1246, 0.1926, 0.5897], ["C", "2i", 0.1423, 0.2243, 0.3939], ["C", "2i", 0.2221, 0.7167, 0.3033], ["C", "2i", 0.2378, 0.2361, 0.1085], ["C", "2i", 0.2394, 0.2211, 0.2225], ["C", "2i", 0.2639, 0.2536, 0.8973], ["C", "2i", 0.3343, 0.6747, 0.3924], ["C", "2i", 0.4323, 0.2644, 0.0405], ["H", "2i", 0.078, 0.7822, 0.0677], ["H", "2i", 0.195, 0.7806, 0.7687], ["H", "2i", 0.2687, 0.7144, 0.6416], ["H", "2i", 0.2711, 0.258, 0.8118], ["H", "2i", 0.3109, 0.1283, 0.5811], ["H", "2i", 0.3184, 0.6969, 0.2235], ["H", "2i", 0.423, 0.7189, 0.9268], ["H", "2i", 0.5207, 0.6229, 0.3845], ["N", "2i", 0.008, 0.2152, 0.6876], ["N", "2i", 0.0541, 0.2498, 0.3006], ["N", "2i", 0.0541, 0.2207, 0.0705], ["N", "2i", 0.1758, 0.6886, 0.7135], ["N", "2i", 0.2193, 0.6923, 0.4907], ["N", "2i", 0.3708, 0.18, 0.3725], ["N", "2i", 0.4307, 0.1769, 0.2664], ["N", "2i", 0.4457, 0.2721, 0.9355]], "relaxed_in": "r²SCAN+rVV10", "starting_structure": "a measured one from the Crystallography Open Database"}, "ground_state": {"method": "r²SCAN+rVV10", "program": "dft", "energy_above_hull_meV_per_atom": 288, "magnetic_order": "none"}, "notes_on_the_results": {"notes": ["By Löwdin's projections, N1's p orbital along the axis of Vzz holds 1.63 electrons, and the two across it 1.11 each on average; N4's p orbital along the axis of Vzz holds 0.99 electrons, and the two across it 1.54 each on average; N8's p orbital along the axis of Vzz holds 1.62 electrons, and the two across it 1.12 each on average. These counts move charge from anions to cations, so they compare only between sites with like neighbours, and to about 0.03 electron. In our tests such counts followed large changes of a gradient, but not always those of about 10%.", "Where the asymmetry is near 1, Vzz's sign and axis say little.", "The remaining notes are on the crystal's structure and ground state.", "Its volume ends 6% smaller than in the measured structure from which it began. The calculation leaves out thermal and zero-point expansion."]}, "run_times": {"this_property": ["r²SCAN+rVV10 single point with electric field gradients (52 atoms, 96 k-points): 23 s on 16 vCPUs (AMD EPYC).", "r²SCAN+rVV10 single point (52 atoms, 96 k-points): 39 s on 16 vCPUs (AMD EPYC).", "Together these used 17 vCPU-minutes."]}}